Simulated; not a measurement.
{"reaction": "[GeCl₄(H₂O)] + Cl⁻ ⇌ [GeCl₅(H₂O)]⁻", "what": "Binding of Cl⁻, to give Ge(IV) with 5 × chloride, at a net charge of −1", "ligand": {"name": "chloride", "as_a_neutral_molecule": "HCl", "SMILES_without_its_movable_protons,_and_with_its_donors_numbered": "[Cl-:1]"}, "about": "An equilibrium in water at 25 °C and infinite dilution, of the sort that decides what wet etches, cleans and polishes dissolve and keep in solution. A complex here has one central atom, and is given in its lowest form found, with whatever number of bound waters that has. Ions and ligands are crossed to fill series, so many of these species would really precipitate, polymerise or react further, or form too slowly to be seen, and none of that is considered.", "series": ["Binding of Cl⁻, to give M(IV) with 5 × chloride, at a net charge of −1", "Binding of L, with a charge of −1, to give Ge(IV) with 5 × L, at a net charge of −1", "Binding of Cl⁻, to give Ge(IV) with n × chloride, at a net charge of +4 − n"], "method": {"solvent": "There are two models of the water, both inside a continuum. The fuller one gives each solute 12 explicit outer waters, beyond any that are bound to its centre. The other has no outer waters. The continuum has no hydrogen bonds, and hydrates small or highly charged ions too weakly, so without outer waters a reaction that neutralises charge is often too favourable by many powers of ten.", "structures": "The learned potential OrbMol-v2, with a cheap continuum and corrections from DFT, searched the number of bound waters, the donors, the protons' places, the shape and the conformation. The lowest forms were then relaxed in B3LYP-D4 by PySCF, in C-PCM water with SMD's radii, with def2-SVP on H to F, def2-TZVP on heavier atoms (less the main groups' f functions), and diffuse functions on N, chalcogens and halogens. They were ranked by their free energy in ωB97M-V, the main method, less 8 kJ/mol for each bound water, which is our estimate of its gain from outer waters. The lowest was given outer waters, as were any close second and any likely form with one or two more bound waters, which may last only among outer ones. The lowest of those was then taken, by that method and the potential's vibrations, or by DFT's own where those were in doubt. It's used in every method. The model with no outer waters uses the form from which that cluster was begun, which needn't be its own lowest. Except under its clusters, a species is described below as it is with no outer waters.", "outer_waters": "The learned potential searched about 250 arrangements of the outer waters on that form, and B3LYP-D4 relaxed the whole of the likeliest cluster in which the solute keeps its protons and ligands. Its vibrations are from one-sided differences of DFT's forces, less the potential's estimate of their anharmonic error. A solute X has the chemical potential of X(H₂O)₁₂, less that of (H₂O)₁₂ at a twelfth of the liquid's concentration. One minimum so stands for the liquid's many arrangements. Bound waters may come off as it relaxes, which leaves more than 12 outer ones, and those further ones are subtracted at water's own chemical potential. The solute's conformation isn't searched again among the waters, so it may keep an inner hydrogen bond that they would really open. A free ligand, or an ion with only water's ligands, usually has the mean of two or three independent searches. Any CCSD(T) value with outer waters is ωB97M-V's, plus what CCSD(T) changes in the reaction without them, in which each proton is for this counted as H₃O⁺ less H₂O. There is none if a species has another form among the waters.", "free_energies": "All methods share the terms for nuclear motion: a rigid rotor with B3LYP-D4's unscaled harmonic vibrations, from differences of its forces, with Grimme's free-rotor entropy for modes under about 100 cm⁻¹. Small imaginary wavenumbers, which waters' nearly free turns often give, count as real. The terms include the spin's multiplicity and the symmetry number, which for a complex and its clusters is that of its donors on the nearest ideal polyhedron, halved if it's chiral and its ligand isn't. A linear complex has the whole molecule's, if that is larger. Other forms, conformers and orbital degeneracy aren't counted. Solutes are at 1 mol/L, and water is the pure liquid.", "energies": "Final energies are single points by PySCF, in the def2-TZVPD basis with density fitting, in SMD's continuum of water at 25 °C, with SMD18's radii for Br and I and at least 2 Å for each metal. Elements past Kr have def2's scalar-relativistic core potentials, and there is no other relativity, no spin–orbit coupling and no counterpoise correction. The second continuum is C-PCM, with 1.2 times the van der Waals radii (1.32 Å for H, and at least 2.4 Å for metals) and no surface tensions. The values in a vacuum are on the same structures. There most ions with two or more negative charges don't bind their last electrons, which only the basis holds in. CCSD(T) is a composite estimate of its basis limit in a vacuum, with ωB97M-V's solvation energy added: Hartree–Fock in quadruple zeta, MP2's correlation extrapolated from triple and quadruple zeta (both by PySCF), and Psi4's DLPNO-CCSD(T) less its local MP2 in triple zeta, with its normal cut-offs, but for a tight one on pairs and looser ones on triples. The bases are jun-cc-pV(n+d)Z for H, B to F and Al to Cl, cc-pwCVnZ for the d block, and aug-cc-pwCVnZ less its highest diffuse shell for the heavier p block, with core potentials from Cu on. The d block's outer cores and the heavier p block's d shells are correlated, and other cores are frozen. On 14 small reactions of ours, the local approximation was 0.014 eV (0.6% of their mean size) from canonical CCSD(T) on average, and at most 0.04 eV (3%), and bound every complex a little too weakly.", "water": "With outer waters, a water molecule's chemical potential is the step from (H₂O)₁₂ to (H₂O)₁₃, by the means of about 16 searches of each. Without them, it's that of one molecule in the continuum, at 55.34 mol/L.", "properties": "Charges, spins and Wiberg's bond orders are of ωB97M-V's orbitals in SMD, in intrinsic atomic orbitals that are built on the free atoms' Hartree–Fock orbitals. The frontier levels are that calculation's too, where the lowest empty one is often a diffuse state, and the dipole is about the centre of mass.", "tests": "Of 464 species that were searched again with twice the starts, 13 came out over 14 kJ/mol lower with outer waters, which is 2.5 powers of ten in a constant, and 13 as much higher. The largest fall was 25 kJ/mol. Of 925 searches of outer waters on ions that had several, 1 ended over 25 kJ/mol above their middle one, or the lower of two. Such a stray is left out, but wouldn't be noticed in a complex with a ligand, which nearly always has only one. In 189 reactions with no outer waters, ωB97M-V/def2-QZVPPD was 2.9 kJ/mol from the main method on average (4.2% of their free energies' mean size). In 189 reactions with no outer waters, ωB97M-V by Psi4 was 0.9 kJ/mol from the main method on average (1.3% of their free energies' mean size).", "runs": "The runs below include those on rival forms, whose warnings needn't apply to the forms that are used."}, "doubts": ["Some of these results are doubtful; see the notes after them."], "results": [{"model": "with 12 outer waters", "equation": "[GeCl₄(H₂O)] + Cl⁻ ⇌ [GeCl₅(H₂O)]⁻", "known_error": "Against 553 binding constants that were measured, or follow from measured constants, ωB97M-V's values with 12 outer waters were 2.5 powers of ten off on average (50% of their mean size), with a mean error of +1.8. The other methods' average misses were: PBE0-D3(BJ) 3.3, r²SCAN-D4 2.9, CCSD(T) 2.5 (on 131). Between like-charged cases that differ only in the ion or the ligand, the 2741 changes were off by 67% of their measured mean size, and 92% of the 1754 of a power of ten or more had the right sign. Within one oxidation state, the 2708 changes were off by 67% of their measured mean size, and 92% of the 1736 of a power of ten or more had the right sign. The check of ωB97M-V, whose marks were 2 powers of ten, 50% and 85%, was missed. For the 270 with a ligand that we class, like this one, as binding by one donor, the mean error was +0.3, with a standard deviation of 1.9. For the 16 with this case's charges, the mean error was −0.1, with a standard deviation of 2.0. For the 39 with this ligand, the mean error was −1.0, with a standard deviation of 2.0. Too few have this ion to give an error for those.", "scatter": "Independent searches of one solute's outer waters scatter by about 6 kJ/mol, which here is a standard deviation of about 1.5 in the value.", "log₁₀ K of binding": {"ωB97M-V": 0.4, "PBE0-D3(BJ)": -1.1, "r²SCAN-D4": -0.6}, "agreement": "The 3 methods differ in sign, and span 1.5. They share the structures and the model of the water, whose errors aren't in that spread."}, {"model": "with no outer waters", "equation": "[GeCl₄] + Cl⁻ + H₂O ⇌ [GeCl₅(H₂O)]⁻", "known_error": "Against 553 binding constants that were measured, or follow from measured constants, ωB97M-V's values with no outer waters were 9.3 powers of ten off on average (185% of their mean size), with a mean error of +9.3. The other methods' average misses were: PBE0-D3(BJ) 10.0, r²SCAN-D4 10.1, LC-ωPBE-D3(BJ) 10.4, CCSD(T) 9.1 (on 188). Between like-charged cases that differ only in the ion or the ligand, the 2741 changes were off by 121% of their measured mean size, and 93% of the 1754 of a power of ten or more had the right sign. Within one oxidation state, the 2708 changes were off by 120% of their measured mean size, and 93% of the 1736 of a power of ten or more had the right sign. The check of ωB97M-V, whose marks were 2 powers of ten, 50% and 85%, was missed. For the 270 with a ligand that we class, like this one, as binding by one donor, the mean error was +6.9, with a standard deviation of 5.1. For the 16 with this case's charges, the mean error was +8.7, with a standard deviation of 4.2. For the 39 with this ligand, the mean error was +8.3, with a standard deviation of 4.2. Too few have this ion to give an error for those.", "log₁₀ K of binding": {"ωB97M-V": 0.6, "PBE0-D3(BJ)": 0.4, "r²SCAN-D4": 2.1, "LC-ωPBE-D3(BJ)": -1.4, "CCSD(T)": -2.5}, "agreement": "The 5 methods differ in sign, and span 4.6. They share the structures and the model of the water, whose errors aren't in that spread.", "in_another_continuum": {"ωB97M-V in C-PCM": -1.0}}], "free_energy's_parts_kJ_per_mol": {"ωB97M-V energy in a vacuum": -141.9, "ωB97M-V SMD solvation": 82.2, "B3LYP-D4 nuclear motion, with spin and symmetry": 56.3, "total with no outer waters": -3.5, "ωB97M-V change to the model with outer waters": 1.0, "total with 12 outer waters": -2.5}, "species": [{"species": "[GeCl₄]", "spin": "singlet", "coordination_number": 4, "shape": "tetrahedral", "bonds_to_the_centre": [{"donor": "Cl", "B3LYP-D4_lengths_Å": [2.143, 2.143, 2.143, 2.143], "ωB97M-V_bond_orders": [0.9, 0.9, 0.9, 0.9]}], "ωB97M-V_charges_e": {"Ge": 1.07, "Cl, on average": -0.27}, "ωB97M-V_levels_eV": {"highest filled": -11.897, "lowest empty": -0.634}, "ωB97M-V_dipole_D": 0.0, "ωB97M-V_SMD_solvation_energy_kJ_per_mol": 2.1, "CCSD_T1_diagnostic": 0.0104, "B3LYP-D4_zero_point_energy_kJ_per_mol": 14.1, "B3LYP-D4_symmetric_stretch_of_the_bonds_to_the_centre_cm⁻¹": 374, "symmetry_number": 12, "searched": {"relaxations by the learned potential": 352, "constitutions ranked by DFT": 8, "forms that DFT began to relax": 7}, "its_clusters_with_outer_waters": [{"its_form_in_this_cluster": {"form": "[GeCl₄(H₂O)]", "spin": "singlet", "shape": "trigonal bipyramidal", "donors": {"Cl": 4, "H₂O": 1}}, "hydrogen_bonds_given_to_the_outer_waters": 2, "hydrogen_bonds_taken_from_them": 1, "ωB97M-V_charge_on_them_e": 0.25, "B3LYP-D4_bonds_to_the_centre_Å": {"Cl": [2.197, 2.197, 2.198, 2.287], "H₂O": [1.984]}, "ωB97M-V_chemical_potential_less_that_with_no_outer_waters_kJ_per_mol": 17.3}]}, {"species": "Cl⁻", "spin": "singlet", "ωB97M-V_most_negative_donor's_charge_e": -1.0, "ωB97M-V_levels_eV": {"highest filled": -8.9, "lowest empty": 2.17}, "ωB97M-V_dipole_D": 0.0, "ωB97M-V_SMD_solvation_energy_kJ_per_mol": -269.7, "CCSD_T1_diagnostic": 0.0066, "B3LYP-D4_zero_point_energy_kJ_per_mol": 0.0, "symmetry_number": 1, "its_clusters_with_outer_waters": [{"hydrogen_bonds_given_to_the_outer_waters": 0, "hydrogen_bonds_taken_from_them": 4, "ωB97M-V_charge_on_them_e": -0.25, "ωB97M-V_chemical_potential_less_that_with_no_outer_waters_kJ_per_mol": -32.2}, {"hydrogen_bonds_given_to_the_outer_waters": 0, "hydrogen_bonds_taken_from_them": 4, "ωB97M-V_charge_on_them_e": -0.27, "ωB97M-V_chemical_potential_less_that_with_no_outer_waters_kJ_per_mol": -30.5}, {"hydrogen_bonds_given_to_the_outer_waters": 0, "hydrogen_bonds_taken_from_them": 4, "ωB97M-V_charge_on_them_e": -0.26, "ωB97M-V_chemical_potential_less_that_with_no_outer_waters_kJ_per_mol": -31.9}]}, {"species": "[GeCl₅(H₂O)]⁻", "spin": "singlet", "coordination_number": 6, "shape": "octahedral", "opposite_each_other": ["Cl and Cl", "Cl and Cl", "Cl and H₂O"], "bonds_to_the_centre": [{"donor": "Cl", "B3LYP-D4_lengths_Å": [2.266, 2.298, 2.298, 2.316, 2.317], "ωB97M-V_bond_orders": [0.71, 0.67, 0.67, 0.65, 0.65]}, {"donor": "H₂O", "B3LYP-D4_lengths_Å": [2.209], "ωB97M-V_bond_orders": [0.28]}], "ωB97M-V_charges_e": {"Ge": 1.0, "Cl, on average": -0.44, "H₂O": 0.19}, "most_positive_proton": {"on": "O", "ωB97M-V_charge_e": 0.433, "B3LYP-D4_bond_length_Å": 0.974}, "ωB97M-V_levels_eV": {"highest filled": -9.746, "lowest empty": -0.511}, "ωB97M-V_dipole_D": 6.54, "ωB97M-V_SMD_solvation_energy_kJ_per_mol": -216.2, "CCSD_T1_diagnostic": 0.0107, "B3LYP-D4_zero_point_energy_kJ_per_mol": 80.9, "symmetry_number": 4, "searched": {"relaxations by the learned potential": 352, "constitutions ranked by DFT": 6, "forms that DFT began to relax": 4}, "other_forms": [{"form": "[GeCl₅]⁻", "spin": "singlet", "shape": "trigonal bipyramidal", "donors": {"Cl": 5}, "free_energy_above_it_with_no_outer_waters_kJ_per_mol": {"ωB97M-V": -11.8, "PBE0-D3(BJ)": -16.6, "r²SCAN-D4": -9.8, "LC-ωPBE-D3(BJ)": -17.5}}], "B3LYP-D4_harmonic_wavenumbers_cm⁻¹": "74 128 129 140 164 178 181 190 192 202 216 220 296 304 305 317 576 656 1592 3697 3773", "B3LYP-D4_atoms_Å": "Ge 0.000 0.000 0.000; Cl -0.959 1.594 1.349; Cl 2.052 0.428 0.943; Cl 1.047 -1.263 -1.636; Cl -0.497 -1.760 1.337; Cl -1.963 -0.106 -1.224; O 0.488 1.717 -1.302; H -0.303 2.030 -1.778; H 1.117 1.456 -1.998", "forms_compared_with_outer_waters": {"about": "Each is from its own search, and as DFT left it. Their free energies are by ωB97M-V and the learned potential's vibrations, and are unsure by about 10 kJ/mol. ", "forms": [{"form": "[GeCl₅(H₂O)]⁻", "spin": "singlet", "shape": "octahedral", "donors": {"Cl": 5, "H₂O": 1}, "free_energy_kJ_per_mol": 0}, {"form": "[GeCl₅]⁻", "spin": "singlet", "shape": "trigonal bipyramidal", "donors": {"Cl": 5}, "free_energy_kJ_per_mol": 11}]}, "its_clusters_with_outer_waters": [{"hydrogen_bonds_given_to_the_outer_waters": 2, "hydrogen_bonds_taken_from_them": 5, "ωB97M-V_charge_on_them_e": 0.05, "B3LYP-D4_bonds_to_the_centre_Å": {"Cl": [2.295, 2.325, 2.327, 2.327, 2.333], "H₂O": [1.998]}, "ωB97M-V_chemical_potential_less_that_with_no_outer_waters_kJ_per_mol": -4.2}], "the_first_cluster's_B3LYP-D4_atoms_Å": "Ge 0.000 0.000 0.000; Cl -0.546 1.602 1.597; Cl 2.262 0.267 0.505; Cl 0.527 -1.462 -1.733; Cl -0.216 -1.723 1.500; Cl -2.248 -0.090 -0.587; O 0.255 1.532 -1.257; H -0.559 1.920 -1.750; H 0.982 1.475 -1.970; O 1.996 1.663 -3.169; H 2.215 2.625 -3.129; H 2.813 1.160 -2.932; O -3.098 -1.520 -3.343; H -2.539 -2.220 -3.714; H -2.688 -1.306 -2.483; O -0.865 5.572 -0.570; H -0.791 5.536 -1.552; H -0.060 5.092 -0.279; O 1.407 3.959 -0.199; H 1.973 3.867 0.582; H 1.013 3.075 -0.348; O -1.645 2.663 -2.551; H -2.274 2.901 -1.830; H -2.081 2.041 -3.186; O -2.369 0.906 -4.494; H -1.411 0.701 -4.645; H -2.725 0.059 -4.136; O -3.673 1.654 -6.802; H -3.371 1.056 -7.502; H -3.187 1.358 -5.994; O 0.265 0.143 -4.674; H 0.888 0.798 -4.284; H 0.205 -0.530 -3.973; O -0.475 5.058 -3.316; H -0.899 4.183 -3.164; H 0.487 4.878 -3.241; O -2.720 3.545 -0.184; H -2.101 4.313 -0.260; H -2.238 2.907 0.372; O 2.217 4.357 -2.780; H 3.002 4.905 -2.928; H 2.086 4.320 -1.801; O 4.045 0.111 -2.225; H 3.565 -0.044 -1.389; H 4.072 -0.757 -2.657"}], "notes_on_the_results": {"doubts": ["[GeCl₄]: Other clusters with outer waters were dropped as DFT relaxed them (in 1 attempt, it came apart), so any that lasted may be untypical."]}, "run_times": ["a search by a learned potential (OrbMol-v2, with a cheap continuum), with single points by B3LYP-D4 in C-PCM water in PySCF, 3 runs (3 to 11 atoms): 18 to 91 s each on 8 vCPUs (AMD EPYC, Intel Xeon).", "relaxation of the likeliest forms by B3LYP-D4 in C-PCM water, in PySCF, 3 runs (9 to 11 atoms): 54 to 212 s each on 8 vCPUs (AMD EPYC, Intel Xeon).", "a search by a learned potential (OrbMol-v2, with a cheap continuum), with single points and forces by B3LYP-D4 in C-PCM water in PySCF, 2 runs (9 to 11 atoms): 91 to 114 s each on 8 vCPUs (AMD EPYC).", "relaxation of the likeliest forms by B3LYP-D4 in C-PCM water, in PySCF (3 atoms): 17 s on 4 vCPUs (AMD EPYC).", "vibrations by B3LYP-D4 in C-PCM water, in PySCF, 3 runs (3 to 6 atoms): 5 to 105 s each on 4 vCPUs (AMD EPYC).", "def2-TZVPD single points in PySCF, in four functionals in SMD water, and in ωB97M-V also in C-PCM and a vacuum, 5 runs (1 to 9 atoms): 9 to 204 s each on 4 vCPUs (AMD EPYC).", "a search for forms with more bound waters by a learned potential (OrbMol-v2, with a cheap continuum), with single points by B3LYP-D4 in C-PCM water in PySCF (11 atoms): 40 s on 8 vCPUs (AMD EPYC).", "a search of outer waters by a learned potential (OrbMol-v2, with a cheap continuum), 7 runs (37 to 45 atoms): 302 to 1,055 s each on 32 vCPUs (AMD EPYC, Intel Xeon).", "relaxation with outer waters by B3LYP-D4 in C-PCM water, in PySCF, 7 runs (37 to 45 atoms): 310 to 1,890 s each on 16 vCPUs (AMD EPYC, Intel Xeon).", "vibrations with outer waters by B3LYP-D4 in C-PCM water, in PySCF, 6 runs (37 to 45 atoms): 642 to 1,740 s each on 32 vCPUs (AMD EPYC).", "def2-TZVPD single points in PySCF, in three functionals in SMD water, 3 runs (41 to 45 atoms): 737 to 1,162 s each on 16 vCPUs (AMD EPYC, Intel Xeon).", "single point by B3LYP-D4 in C-PCM water, in PySCF (1 atoms): 11 s on 4 vCPUs (AMD EPYC).", "def2-TZVPD single points in PySCF, in three functionals in SMD water, 3 runs (37 atoms): 535 to 639 s each on 8 vCPUs (AMD EPYC, Intel Xeon).", "vibrations by B3LYP-D4 in C-PCM water, in PySCF (9 atoms): 121 s on 16 vCPUs (AMD EPYC)."]}